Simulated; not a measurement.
{"formula": "CoNSe", "space_group": "C2/m", "property": "band gap", "method": {"name": "HSE06, without phonons or spin–orbit coupling", "program": "dft", "known_error": "In our tests on 44 magnetic insulators of 3d metals, HSE06 missed the measured gap, mostly an edge of absorption, by 0.7 eV on average, and was usually too wide."}, "notes": ["Whether the gap is direct is judged in the zone of the magnetic cell, which is 4 times as large as the crystal's primitive cell and folds its bands.", "HSE06 can open a false gap in a magnetic chalcogenide, pnictide or intermetallic compound of V, Cr, Fe, Co or Ni that is really a metal, or make a real gap far too wide: in one of our tests three times the measured one.", "The remaining notes are on the crystal's structure and ground state.", "r²SCAN+rVV10 can give a metal moments that are too large, or that the real one lacks, and can choose the wrong order.", "r²SCAN puts the magnetic metals Cr, Fe and Co too low in energy beside many of their compounds, so this crystal's energy above the hull may be too high."], "caution": "Some of these results are doubtful; see the notes after them.", "structure": {"cell": {"a": 5.39, "b": 5.195, "c": 8.687, "beta": 104.33}, "sites": [["Co", "4g", 0, 0.257, 0], ["N", "4i", 0.0994, 0, 0.5353], ["Se", "4i", 0.3053, 0, 0.1705]], "relaxed_in": "r²SCAN+rVV10", "starting_structure": "a calculated one from the Alexandria database"}, "values": {"band_gap_eV": 0.96, "gap_type": "indirect", "least_direct_gap_eV": 1.39}, "ground_state": {"method": "r²SCAN+rVV10", "program": "dft", "energy_above_hull_meV_per_atom": 97, "band_gap_eV": 0.0, "magnetic_order": "antiferromagnetic"}, "notes_on_the_results": {"notes": ["HSE06's state is the lower of two that were found with the d or f orbitals filled differently, by 17 meV per atom.", "The structure was relaxed as a metal's, since r²SCAN+rVV10 leaves it no gap.", "The remaining notes are on the crystal's structure and ground state.", "A non-collinear magnetic order, of which none was calculated, is likely to be lower.", "In its magnetic order, a distortion shifts atoms by up to 0.01 Å, which is averaged out in the structure that is given."]}, "run_times": {"this_property": ["HSE06 single point with band energies (24 atoms, 45 k-points, bands at 13 k-points, spin-polarised): 2.1 min on 32 vCPUs (AMD EPYC).", "PBEsol+U single point, 2 runs (24 atoms, 6 k-points, spin-polarised): 17 to 21 s each on 4 vCPUs (AMD EPYC).", "PBEsol+U search for the lowest filling of the orbitals (24 atoms, 6 k-points, spin-polarised, light settings): 10 min on 4 vCPUs (AMD EPYC).", "HSE06 single point with band energies, with its SCF unconverged (24 atoms, 45 k-points, bands at 13 k-points, spin-polarised): 4.5 min on 32 vCPUs (AMD EPYC).", "HSE06 single point with band energies (24 atoms, 45 k-points, bands at 13 k-points, spin-polarised): 29 min on 32 vCPUs (AMD EPYC).", "Together these used 20 vCPU-hours."]}}